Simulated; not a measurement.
{"formula": "GdRuO3", "space_group": "Pnma", "property": "Mössbauer parameters", "of": {"nucleus": "99Ru"}, "method": {"name": "r²SCAN", "program": "dft", "known_error": "In our tests its isomer shifts missed 11 measured ones by 0.06 mm/s on average, of a range of 1.9."}, "notes": ["The parameters are for atoms at rest. Velocities are for the γ ray of 89.4 keV. The coupling is eQVzz, for the excited level's tabulated quadrupole moment Q of +231 mb (Stone, IAEA, INDC(NDS)-0833, 2021).", "The hyperfine field rests on the calculated magnetic order, leaves out its orbital and dipolar parts, which can be as large, and isn't given as a value. In our tests on two oxides, with parallel spins, it was 0.9 and 2.9 times the measured one.", "The isomer shift is against Ru metal, from the density at the nucleus by a straight line that is fitted to the measured shifts of 11 sites. Four of those are complex ions, which we calculated in salts of our own choice. We haven't compared this nucleus's calculated couplings with measured ones.", "Spin–orbit coupling is left out, which can move the gradients at and beside Gd. In our tests it moved some heavy elements' by next to nothing, and Bi's in Bi₂Se₃ by over half.", "The gradients are those of the magnetic state, whose order, uneven filling of the orbitals or slight distortion can give a site a gradient or an asymmetry that the structure's symmetry forbids.", "The gradient at Ru depends on how its open d shell is filled, which spin–orbit coupling, left out here, can change. In our tests on four salts of Fe with nearly degenerate d orbitals, the splittings were mostly 1.6 to 3 times too large.", "The remaining notes are on the crystal's structure and ground state.", "r²SCAN can choose the wrong magnetic order, or give one to a crystal that really has none."], "caution": "The crystal's structure or ground state is in some doubt; see the notes after the results.", "structure": {"cell": {"a": 5.944, "b": 7.57, "c": 5.205}, "sites": [["Gd", "4c", 0.0794, 0.25, 0.4679], ["Ru", "4a", 0, 0, 0], ["O", "4c", 0.4464, 0.25, 0.6222], ["O", "8d", 0.1898, 0.555, 0.6795]], "relaxed_in": "r²SCAN", "starting_structure": "a guess, made by putting other elements into another crystal's structure, and relaxing or resizing it with learned potentials"}, "values": {"sites": {"Ru": {"isomer_shift_mm_per_s": -0.59, "quadrupole_coupling_mm_per_s": -0.93, "Vzz_1e21_V_per_m2": -12.0, "asymmetry": 0.68, "Vzz_axis": "at 88° to its shortest bond (to O)", "contact_hyperfine_field_T": null}}}, "ground_state": {"method": "r²SCAN", "program": "dft", "energy_above_hull_meV_per_atom": 65, "magnetic_order": "antiferromagnetic", "kind_of_order_is_decided_in_this_method": false}, "notes_on_the_results": {"notes": ["At Ru the calculation gives a contact hyperfine field of size 17.9 T.", "By Löwdin's projections, Ru's d orbitals hold 6.55 electrons, and dxy + dx²−y² − (dxz + dyz)/2 − dz² is −0.55, with z along the axis of Vzz. These counts move charge from anions to cations, so they compare only between sites with like neighbours, and to about 0.03 electron. A positive imbalance makes Vzz more positive, but uneven p orbitals, which aren't counted, often outweigh it.", "The remaining notes are on the crystal's structure and ground state.", "The magnetic order is undecided, since the lowest states are too close to rank with confidence.", "In its magnetic order, a distortion shifts atoms by up to 0.01 Å, which is averaged out in the structure that is given.", "Without a U, the gap in r²SCAN of a compound with moments on an open d shell can be several times too narrow.", "The ground state leaves out spin–orbit coupling, which is strong on Ru, and can change or remove the moments, and with them the order and any gap."]}, "run_times": {"this_property": ["r²SCAN single point with electric field gradients (20 atoms, 400 k-points, spin-polarised): 3.6 min on 16 vCPUs (AMD EPYC).", "r²SCAN single point (20 atoms, 400 k-points, spin-polarised): 3.7 min on 16 vCPUs (AMD EPYC).", "Together these used 2.0 vCPU-hours."]}}